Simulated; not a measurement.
{"formula": "CaLaAgSe3", "space_group": "P2_1/m", "property": "electric field gradients and quadrupole couplings", "method": {"name": "r²SCAN+rVV10", "program": "dft", "known_error": "In our tests on 74 crystals, 83 quadrupole couplings of various elements lay typically 10% from the measured ones, and within 25% four times in five, though small ones can be far off."}, "notes": ["The gradients are for atoms at rest. Vzz is the tensor's principal value of largest size. A coupling is the size of eQVzz/h, for the isotope's tabulated quadrupole moment Q (Stone, IAEA, INDC(NDS)-0833, 2021). A site's number counts its element's sites in the structure's order.", "The remaining notes are on the crystal's structure and ground state.", "r²SCAN+rVV10 puts Cu's and Ag's filled d levels too high, so such a compound's gap is typically 0.6 to 1.1 eV too narrow, and can close."], "caution": "The crystal's structure or ground state is in some doubt; see the notes after the results.", "structure": {"cell": {"a": 8.486, "b": 4.165, "c": 9.228, "beta": 101.42}, "sites": [["Ag", "2e", 0.0893, 0.25, 0.0773], ["Ca", "2e", 0.1843, 0.25, 0.732], ["La", "2e", 0.6735, 0.25, 0.6779], ["Se", "2e", 0.0833, 0.25, 0.364], ["Se", "2e", 0.5839, 0.25, 0.3421], ["Se", "2e", 0.7493, 0.25, 1.0081]], "relaxed_in": "r²SCAN+rVV10", "starting_structure": "a calculated one from the Open Quantum Materials Database"}, "values": {"sites": {"Ag": {"Vzz_1e21_V_per_m2": 3.88, "asymmetry": 0.1}, "Ca": {"Vzz_1e21_V_per_m2": -1.19, "asymmetry": 0.68, "isotope": "43Ca", "quadrupole_coupling_size_MHz": 1.17, "highest_NQR_line_MHz": 0.239}, "La": {"Vzz_1e21_V_per_m2": -2.21, "asymmetry": 0.11, "Vzz_axis": "towards a neighbouring Se", "isotope": "139La", "quadrupole_coupling_size_MHz": 11.0, "highest_NQR_line_MHz": 2.35}, "Se1": {"Vzz_1e21_V_per_m2": 10.4, "asymmetry": 0.08}, "Se2": {"Vzz_1e21_V_per_m2": -3.27, "asymmetry": 0.11}, "Se3": {"Vzz_1e21_V_per_m2": -15.4, "asymmetry": 0.59}}}, "ground_state": {"method": "r²SCAN+rVV10", "program": "dft", "energy_above_hull_meV_per_atom": 87, "magnetic_order": "none"}, "notes_on_the_results": {"notes": ["The remaining notes are on the crystal's structure and ground state.", "The crystal's relaxation moved far from the starting structure."]}, "run_times": {"this_property": ["r²SCAN+rVV10 single point with electric field gradients (12 atoms, 120 k-points): 14 s on 16 vCPUs (AMD EPYC)."]}}